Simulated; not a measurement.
{"formula": "CaMnHf2N4", "space_group": "Cmcm", "property": "relaxed structure and formation energy", "method": {"name": "r²SCAN", "program": "dft", "known_error": "On magnetic metals in our tests, it missed measured formation enthalpies by 0.08 eV per atom and volumes by 2% on average. Its competing phases and elements may have used any of our builds. Put on one zero, their energies agreed within 0.13 meV per atom in nine of ten, but about one magnetic run in fifty ended in another state."}, "notes": ["A learned potential took the relaxation's first steps, and DFT finished it. No distortion of lower symmetry was looked for, except any that an order of spins or orbitals brings, so the crystal may be unstable against one.", "The values with spin–orbit coupling rest on a further run, with no atom moved and the spins started along c. All the others leave it out.", "The hull is built from a list of measured and predicted phases of these elements, in the same method. Most of those were relaxed by a learned potential and then loosely by DFT, which in a few left the potential's cell as it was.", "In our tests the cohesive energies of 22 transition metals missed by 0.4 eV per atom on average, and a compound carries its elements' errors in proportion.", "A label such as N1 counts that element's sites, in the structure's order.", "Our list of phases has no other structure of this formula, so none was compared.", "r²SCAN can give a metal moments that are too large, or that the real one lacks, and can choose the wrong order."], "caution": "Some of these results are doubtful; see the notes after them.", "structure": {"cell": {"a": 3.23, "b": 10.953, "c": 11.38}, "sites": [["Ca", "4c", 0, 0.1018, 0.25], ["Mn", "4c", 0, 0.8356, 0.25], ["Hf", "8f", 0, 0.367, 0.0481], ["N", "4a", 0, 0, 0], ["N", "4c", 0, 0.4375, 0.25], ["N", "8f", 0, 0.261, 0.6055]], "relaxed_in": "r²SCAN", "before_relaxation": {"source": "a calculated one from the Alexandria database", "space_group": "Cmcm", "cell": {"a": 3.208, "b": 10.968, "c": 11.132}, "sites": [["Ca", "4c", 0, 0.1084, 0.25], ["Mn", "4c", 0, 0.8425, 0.25], ["Hf", "8f", 0, 0.3665, 0.0448], ["N", "4a", 0, 0, 0], ["N", "4c", 0, 0.4249, 0.25], ["N", "8f", 0, 0.2616, 0.614]]}}, "values": {"formation_energy_eV_per_atom": -1.496, "energy_above_hull_meV_per_atom": 87, "cohesive_energy_eV_per_atom": 6.15, "band_gap_eV": 0.0, "states_at_fermi_level_per_eV_per_atom": 0.05, "unenhanced_sommerfeld_coefficient_mJ_per_K2_per_mol_of_atoms": 0.11, "density_g_per_cm3": 8.38, "volume_Å3_per_atom": 12.58, "magnetic_order": "antiferromagnetic", "kind_of_order_is_decided_in_this_method": true, "net_moment_μB_per_formula_unit": 0.0, "formation_energy_with_spin_orbit_eV_per_atom": -1.494, "band_gap_with_spin_orbit_eV": 0.0, "states_at_fermi_level_with_spin_orbit_per_eV_per_atom": 0.05, "dimensions_of_bonding": 3, "is_polar": false, "nearest_neighbours_Å": {"Mn–N": 1.96, "Hf–N": 2.1, "Ca–N": 2.42}, "neighbours": {"Ca": "8 N (2 at 2.42, 4 at 2.75 and 2 at 3.06 Å, the nearest two 84° apart) and 3 Mn (1 at 2.91 and 2 at 3.03 Å)", "Mn": "4 N at 1.96 Å and 4 Hf at 2.83 Å [MnN₄ tetrahedron, angles 108 to 114°]", "Hf": "6 N (1 at 2.10, 4 at 2.24 and 1 at 2.42 Å), 2 Mn at 2.83 Å and 5 Hf (1 at 3.11, 2 at 3.22 and 2 at 3.23 Å) [HfN₆ octahedron, uneven bonds, angles 84 to 99°]", "N1": "4 Hf at 2.24 Å and 2 Ca at 3.06 Å", "N2": "2 Mn at 1.96 Å (111° apart), 2 Ca at 2.42 Å and 2 Hf at 2.42 Å", "N3": "1 Mn at 1.96 Å, 3 Hf (1 at 2.10 and 2 at 2.24 Å) and 2 Ca at 2.75 Å"}, "shortest_distances_of_other_pairs_Å": {"Ca–Ca": 3.23, "Mn–Mn": 3.23, "Ca–Hf": 3.7}, "lowest_mixture_of_other_formulas": [{"formula": "CaHf4N6", "space_group": "Cmcm", "share_of_atoms": 0.458, "formation_energy_eV_per_atom": -1.866, "structure_is_from": "Alexandria"}, {"formula": "CaHfN2", "space_group": "R-3m", "share_of_atoms": 0.333, "formation_energy_eV_per_atom": -1.818, "structure_is_from": "the Materials Project"}, {"formula": "Mn3N2", "space_group": "I4/mmm", "share_of_atoms": 0.208, "formation_energy_eV_per_atom": -0.585, "structure_is_from": "the Materials Project"}], "energy_above_that_mixture_meV_per_atom": 87}, "notes_on_the_results": {"notes": ["The states at the Fermi level are averaged over about 0.1 eV. Its bands overlap so little that this average may be what gives it most of them, so they and the Sommerfeld coefficient are only rough.", "Through its 8 N, Ca shares faces with 2 Ca, edges with 3 Mn and 10 Hf, and corners with 2 Ca, 2 Mn and 4 Hf. Through its 4 N, Mn shares edges with 3 Ca and 4 Hf, and corners with 2 Ca, 2 Mn (Mn–N–Mn 111°) and 2 Hf. Through its 6 N, Hf shares edges with 5 Ca, 2 Mn and 5 Hf, and corners with 2 Ca, 1 Mn and 3 Hf (Hf–N–Hf 143 to 180°).", "The formation energy is relative to fcc Ca, antiferromagnetic δ-Mn (lower in r²SCAN than its usual form), hcp Hf and N₂ molecules.", "Any gap is under 0.05 eV, as the valence and conduction bands touch or nearly do.", "With spin–orbit coupling it has no gap, as the valence and conduction bands touch. Without it there is none, as they touch.", "Its bands, in r²SCAN, touch or overlap only slightly, and that functional can close a real gap."]}, "run_times": {"relaxation_and_ground_state": ["The learned potential PET-OMat, first guess at the structure, which DFT may not use (16 atoms): 16 s on 4 vCPUs (AMD EPYC).", "r²SCAN single point (16 atoms, 80 k-points, spin-polarised): 53 s on 4 vCPUs (Intel Xeon).", "r²SCAN single point, 16 runs (spin-polarised): from 18 s (16 atoms, 225 k-points, light settings) to 5.8 min (32 atoms, 320 k-points) on 16 vCPUs, summing to 18 min.", "r²SCAN relaxation, 7 runs (spin-polarised): from 41 s (16 atoms, 192 k-points, 6 steps) to 2.5 min (32 atoms, 320 k-points, 4 steps) on 16 vCPUs, summing to 9.1 min.", "r²SCAN single point with band energies, 2 runs (32 atoms, 320 k-points, spin-polarised): 4.1 min (bands at 319 k-points) and 5.5 min (bands at 45 k-points) on 16 vCPUs.", "r²SCAN single point with density of states (32 atoms, 60 k-points, 480-point k-mesh for the density of states, spin-polarised): 2.5 min on 16 vCPUs (AMD EPYC).", "r²SCAN+SOC single point with density of states (32 atoms, 60 k-points, 480-point k-mesh for the density of states): 38 min on 16 vCPUs (AMD EPYC).", "r²SCAN+SOC single point with band energies (32 atoms, 60 k-points, bands at 15 k-points): 88 s on 16 vCPUs (AMD EPYC).", "Together these used 21 vCPU-hours."]}}